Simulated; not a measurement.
{"material": "amorphous SiO₂/largely crystalline HfO₂ with an oxide layer of 50% Mo and 50% P", "family": "dipole layers between amorphous silica and largely crystalline hafnia", "design": {"dopant": "Mo", "codopant": "P", "share": 50}, "added_cations_1e14_per_cm2": {"Mo": 3.63, "P": 3.63}, "method": "Learned potentials made this structure. NEP89 quenched the two films, and PET-MAD relaxed them, and then, with every mass set to 25 u, melted the middle of the stack at 5000 K, held it at 3200 K for 4.5 ps, cooled it to 1400 K in 9 ps and then to 100 K, and relaxed it. r²SCAN at 500 eV (PAW, Γ point, dipole correction) then relaxed it for up to 12 steps, towards 0.12 eV/Å. Atoms tagged 0 stayed where the potentials put them, and those tagged 2 moved as one body. The undoped stacks' and crystalline oxides' values were calculated beforehand in the DFT code, with the same PAW files. A threshold shift is the vacuum step of a blank, which is the same stack with a layer of HfO₂, less this stack's. In trials with P alone, no chain of bonds joined the silica to the hafnia in 3 of 16 cells. The shift of such a cell is that of two separate faces with the oxide between them, and not of a bonded gate stack.", "check_against_measurements": "This method missed its check: for six elements, differences between mean shifts were 0.32 V off, where 0.25 was allowed and predicting no change gives 0.44. That supports a large change's direction, and not its size. The other quantities are unchecked. No measured shift was compared for Mo. No measured shift was compared for P.", "limits": "There is no silicon channel, gate metal or fixed charge, and the layer was put at the interface by hand. The potentials have no explicit long-range electrostatics. PET-MAD's energies favour large dipoles more than r²SCAN's do, so it probably exaggerates differences between layers. The slab's free faces can set its gap. The melt's height is fixed by an assumed volume for each oxide, which the added thickness mostly repeats.", "note": "This is one small glass. Its step scatters from glass to glass by 0.6 to 1.2 V, depending on the layer, so only the mean of many is a prediction. A state's shares are as the DFT code divides it among the atoms, and another division would give other shares.", "zero_of_the_shifts": "The blank only adds HfO₂ to HfO₂, which should shift nothing, yet its vacuum step lies 0.26 ± 0.05 V from that of the stack with no layer, for an unknown cause. So the zero of these shifts is unsure by about that much, and those from the blank were mostly more negative than the measured ones.", "threshold_shift_of_all_cells_V": {"mean": -0.335, "standard_error": 0.084, "cells": 124, "mean_from_the_stack_with_no_layer": -0.061}, "r2SCAN": {"vacuum_step_hafnia_less_silica_eV": -1.514, "slab_gap_eV": 1.764, "highest_filled_state_shares": {"O": 0.93, "Si": 0.07, "Hf": 0.0, "Mo": 0.0, "P": 0.0}, "lowest_empty_state_shares": {"O": 0.37, "Si": 0.02, "Hf": 0.0, "Mo": 0.6, "P": 0.01}, "threshold_shift_V": -0.316, "largest_force_left_eV_per_angstrom": 0.076, "dopants": {"Mo": {"effective_coordination_number": 3.83, "oxygen_bond_angstrom": 1.786, "share_of_its_oxygens_on_Si": 0.25, "share_of_its_oxygens_on_Hf": 0.19}, "P": {"effective_coordination_number": 3.93, "oxygen_bond_angstrom": 1.538, "share_of_its_oxygens_on_Si": 0.0, "share_of_its_oxygens_on_Hf": 0.67}}, "Si_O_Si_bridges": 45, "oxygens_on_one_Si": 5, "O_O_bonds": 0}, "structure_from_the_learned_potentials": {"cell_angstrom": [10.5, 10.5, 30.0], "elements": "O O Si O O Si O O O O Si Si O Si O O Si Si Si O Si O O O Si Si O O O O Si Si O O O O Si O O O O O Si O Si Si O Si O O O O Si O O O O O O O O Si O Si Si Si O O Si O O O O O Hf O O O O O O Hf Hf Hf Hf O Hf Hf O O O O O O O Hf O Hf O O O O O O Hf O Hf Hf O O Hf O Hf O O O O O Hf Hf Hf O O Hf O O O Hf O O O Hf Hf O O Hf O O O O Hf Hf O O O O O O O O O O O Mo Mo P O P O Mo O P Mo O O O O O O O P O O O", "tags": "100111001101111001110010100101000110100000010100001100010110011111110101211221212111122111112222212112211222112221221111111122221112212212112222111111111111111111111111111111", "positions_angstrom": [[9.169, 6.621, 10.216], [4.109, 6.675, 7.164], [1.584, 4.051, 7.687], [8.689, 8.797, 11.791], [7.332, 4.994, 10.892], [1.06, 3.771, 10.742], [2.352, 7.379, 5.411], [8.678, 5.124, 7.304], [3.36, 2.279, 9.648], [8.911, 3.766, 9.44], [1.629, 8.667, 6.132], [8.922, 5.035, 10.516], [0.491, 7.471, 11.963], [1.468, 9.089, 9.247], [8.849, 0.894, 11.269], [1.655, 8.47, 7.758], [7.398, 9.168, 8.22], [1.99, 8.091, 12.025], [7.865, 10.085, 11.211], [5.373, 6.746, 10.909], [3.836, 0.393, 5.989], [2.869, 3.189, 7.219], [3.181, 7.117, 12.487], [0.127, 3.354, 7.523], [4.768, 6.82, 12.416], [7.943, 5.652, 5.94], [7.91, 9.407, 5.12], [10.446, 8.91, 9.807], [6.96, 10.434, 7.3], [2.362, 8.474, 10.481], [5.672, 6.67, 7.584], [6.789, 10.482, 5.679], [5.194, 10.15, 5.439], [1.973, 0.123, 9.17], [4.077, 0.045, 13.018], [5.534, 3.272, 6.346], [9.797, 7.929, 10.952], [0.074, 8.82, 5.644], [6.182, 8.06, 8.28], [6.534, 6.389, 6.253], [7.602, 4.289, 5.068], [2.514, 9.981, 5.737], [3.943, 3.288, 5.99], [4.435, 0.056, 10.264], [9.007, 8.393, 5.846], [4.963, 0.541, 11.739], [3.984, 0.674, 7.595], [2.973, 6.073, 6.158], [8.116, 2.613, 6.971], [3.692, 1.853, 5.235], [0.503, 2.241, 10.67], [1.552, 4.374, 9.311], [9.042, 3.619, 7.819], [3.614, 4.779, 5.336], [7.008, 1.477, 5.035], [6.482, 0.014, 11.93], [8.846, 6.849, 5.293], [2.432, 3.693, 11.633], [10.277, 4.615, 11.359], [8.65, 8.45, 7.444], [5.913, 5.393, 8.552], [3.465, 0.763, 9.126], [9.475, 1.138, 8.612], [9.737, 1.491, 10.062], [3.811, 3.122, 10.955], [5.901, 5.366, 10.196], [5.647, 6.404, 15.365], [4.766, 4.295, 10.496], [7.038, 2.917, 5.805], [7.565, 9.669, 9.705], [1.665, 5.462, 6.909], [4.752, 2.149, 11.857], [0.497, 5.859, 24.959], [7.539, 7.992, 16.213], [2.783, 4.0, 20.836], [8.137, 7.6, 22.95], [5.417, 0.605, 23.145], [3.768, 5.408, 17.805], [8.182, 2.348, 24.904], [1.511, 7.671, 19.15], [0.492, 2.359, 24.964], [5.453, 9.458, 19.64], [2.764, 7.574, 20.773], [0.287, 6.022, 18.989], [5.222, 5.79, 19.415], [0.49, 9.361, 24.965], [6.889, 4.099, 24.532], [8.052, 7.601, 20.849], [9.307, 9.327, 21.264], [4.064, 9.364, 21.273], [1.838, 10.222, 16.035], [9.216, 5.882, 21.385], [8.137, 4.097, 22.946], [8.182, 9.345, 24.91], [5.416, 4.104, 23.142], [1.639, 7.61, 24.536], [0.167, 0.607, 23.148], [2.749, 0.529, 20.798], [2.887, 7.616, 22.949], [4.035, 2.205, 21.31], [1.815, 10.43, 18.742], [8.137, 0.596, 22.952], [5.416, 7.608, 23.144], [6.741, 0.609, 19.247], [5.446, 2.214, 19.557], [0.165, 7.609, 23.149], [4.301, 2.355, 23.431], [6.888, 7.6, 24.535], [4.471, 3.988, 19.742], [1.324, 5.417, 17.229], [1.637, 0.609, 24.539], [8.186, 5.844, 24.905], [9.552, 2.354, 23.433], [9.741, 4.211, 19.489], [5.74, 2.353, 24.959], [2.933, 9.361, 24.909], [7.121, 4.16, 16.1], [1.528, 2.224, 20.65], [8.14, 4.144, 20.873], [0.139, 9.228, 19.582], [0.088, 2.366, 19.202], [1.881, 9.256, 13.196], [0.758, 1.595, 17.349], [8.044, 0.651, 20.827], [2.888, 4.107, 22.946], [2.938, 5.86, 24.9], [2.935, 2.362, 24.907], [9.554, 5.853, 23.433], [9.51, 7.52, 19.398], [7.19, 8.354, 18.872], [4.4, 7.639, 19.489], [9.55, 9.356, 23.436], [6.886, 0.6, 24.536], [9.655, 0.629, 19.516], [5.744, 5.853, 24.956], [4.305, 5.856, 23.427], [3.981, 5.864, 21.283], [0.166, 4.104, 23.148], [6.819, 2.429, 21.032], [1.546, 9.365, 21.065], [1.642, 4.107, 24.534], [4.3, 9.357, 23.434], [5.739, 9.352, 24.962], [2.888, 0.614, 22.952], [1.782, 1.361, 13.807], [6.481, 6.289, 17.823], [7.503, 5.015, 13.724], [4.915, 5.331, 13.09], [4.223, 0.579, 19.38], [1.553, 5.627, 20.578], [9.196, 5.64, 17.452], [5.461, 8.602, 17.209], [4.007, 8.994, 15.136], [2.692, 0.059, 14.293], [8.134, 4.244, 17.524], [4.214, 2.621, 16.129], [6.999, 3.958, 18.999], [2.549, 4.567, 17.538], [4.972, 3.358, 15.005], [5.703, 8.606, 15.076], [9.308, 2.414, 21.254], [1.09, 0.106, 17.339], [6.034, 4.929, 14.54], [10.45, 9.606, 17.489], [2.888, 3.542, 16.36], [5.631, 7.902, 13.282], [6.782, 9.325, 21.121], [9.051, 2.773, 17.527], [6.795, 5.965, 20.669], [6.451, 10.067, 14.783], [6.76, 7.771, 17.492], [3.792, 1.298, 15.537], [2.07, 3.683, 18.739], [4.968, 2.52, 17.426]]}, "structure_after_r2SCAN": {"cell_angstrom": [10.5, 10.5, 30.0], "elements": "O O Si O O Si O O O O Si Si O Si O O Si Si Si O Si O O O Si Si O O O O Si Si O O O O Si O O O O O Si O Si Si O Si O O O O Si O O O O O O O O Si O Si Si Si O O Si O O O O O Hf O O O O O O Hf Hf Hf Hf O Hf Hf O O O O O O O Hf O Hf O O O O O O Hf O Hf Hf O O Hf O Hf O O O O O Hf Hf Hf O O Hf O O O Hf O O O Hf Hf O O Hf O O O O Hf Hf O O O O O O O O O O O Mo Mo P O P O Mo O P Mo O O O O O O O P O O O", "tags": "100111001101111001110010100101000110100000010100001100010110011111110101211221212111122111112222212112211222112221221111111122221112212212112222111111111111111111111111111111", "positions_angstrom": [[9.218, 6.494, 10.173], [4.109, 6.675, 7.164], [1.584, 4.051, 7.687], [8.737, 8.642, 11.78], [7.37, 4.92, 10.891], [1.121, 3.695, 10.724], [2.352, 7.379, 5.411], [8.678, 5.124, 7.304], [3.356, 2.146, 9.683], [8.905, 3.685, 9.423], [1.629, 8.667, 6.132], [8.956, 4.921, 10.514], [0.526, 7.216, 11.932], [1.545, 8.935, 9.292], [9.042, 0.722, 11.242], [1.655, 8.47, 7.758], [7.398, 9.168, 8.22], [2.05, 7.764, 11.971], [7.981, 9.977, 11.214], [5.285, 6.507, 10.886], [3.836, 0.393, 5.989], [2.869, 3.189, 7.219], [3.202, 6.785, 12.515], [0.127, 3.354, 7.523], [4.777, 6.442, 12.417], [7.943, 5.652, 5.94], [7.91, 9.407, 5.12], [10.53, 8.791, 9.87], [6.96, 10.434, 7.3], [2.438, 8.155, 10.433], [5.672, 6.67, 7.584], [6.789, 10.482, 5.679], [5.194, 10.15, 5.439], [2.088, -0.049, 9.324], [4.241, -0.375, 12.906], [5.534, 3.272, 6.346], [9.848, 7.771, 10.952], [0.074, 8.82, 5.644], [6.182, 8.06, 8.28], [6.534, 6.389, 6.253], [7.602, 4.289, 5.068], [2.514, 9.981, 5.737], [3.943, 3.288, 5.99], [4.604, -0.045, 10.199], [9.007, 8.393, 5.846], [5.065, 0.366, 11.716], [3.984, 0.674, 7.595], [2.973, 6.073, 6.158], [8.116, 2.613, 6.971], [3.692, 1.853, 5.235], [0.605, 2.157, 10.596], [1.582, 4.357, 9.31], [9.042, 3.619, 7.819], [3.614, 4.779, 5.336], [7.008, 1.477, 5.035], [6.625, -0.025, 11.938], [8.846, 6.849, 5.293], [2.502, 3.633, 11.608], [10.305, 4.478, 11.35], [8.65, 8.45, 7.444], [5.913, 5.393, 8.552], [3.539, 0.65, 9.149], [9.654, 0.927, 8.558], [9.913, 1.286, 10.008], [3.863, 2.963, 10.979], [5.933, 5.202, 10.165], [5.732, 5.876, 15.296], [4.942, 3.984, 10.422], [7.038, 2.917, 5.805], [7.624, 9.621, 9.708], [1.665, 5.462, 6.909], [4.69, 1.936, 11.937], [0.686, 5.075, 24.778], [7.693, 7.36, 16.071], [2.965, 3.253, 20.666], [8.326, 6.816, 22.769], [5.606, -0.179, 22.964], [3.951, 4.705, 17.64], [8.371, 1.564, 24.723], [1.727, 6.896, 18.954], [0.681, 1.575, 24.783], [5.642, 8.7, 19.451], [2.956, 6.802, 20.591], [0.512, 5.24, 18.807], [5.422, 5.008, 19.242], [0.679, 8.578, 24.784], [7.078, 3.316, 24.35], [8.258, 6.831, 20.677], [9.509, 8.542, 21.081], [4.257, 8.61, 21.085], [2.016, 9.662, 15.888], [9.409, 5.104, 21.21], [8.326, 3.314, 22.765], [8.371, 8.561, 24.729], [5.606, 3.321, 22.96], [1.828, 6.826, 24.355], [0.356, -0.177, 22.967], [2.952, -0.241, 20.613], [3.076, 6.832, 22.768], [4.229, 1.441, 21.131], [2.02, 9.686, 18.577], [8.326, -0.187, 22.771], [5.606, 6.824, 22.962], [6.928, -0.151, 19.069], [5.642, 1.464, 19.382], [0.354, 6.826, 22.968], [4.49, 1.571, 23.25], [7.077, 6.816, 24.354], [4.619, 3.218, 19.543], [1.523, 4.756, 16.976], [1.826, -0.174, 24.358], [8.376, 5.06, 24.724], [9.742, 1.57, 23.252], [9.885, 3.458, 19.308], [5.93, 1.569, 24.778], [3.122, 8.577, 24.728], [7.294, 3.574, 15.874], [1.737, 1.464, 20.447], [8.308, 3.402, 20.692], [0.34, 8.449, 19.395], [0.218, 1.616, 19.118], [1.962, 8.968, 13.086], [0.908, 0.904, 17.28], [8.217, -0.142, 20.647], [3.077, 3.324, 22.764], [3.127, 5.076, 24.719], [3.124, 1.579, 24.726], [9.744, 5.07, 23.252], [9.741, 6.724, 19.238], [7.463, 7.626, 18.731], [4.612, 6.861, 19.344], [9.74, 8.573, 23.255], [7.075, -0.184, 24.355], [9.82, -0.157, 19.351], [5.933, 5.069, 24.774], [4.494, 5.072, 23.246], [4.185, 5.078, 21.098], [0.356, 3.32, 22.966], [7.021, 1.671, 20.84], [1.74, 8.593, 20.877], [1.831, 3.323, 24.353], [4.489, 8.573, 23.253], [5.928, 8.569, 24.781], [3.077, -0.17, 22.771], [2.039, 1.038, 13.834], [6.668, 5.611, 17.66], [7.593, 4.675, 13.59], [4.959, 4.923, 13.005], [4.421, -0.17, 19.186], [1.74, 4.906, 20.465], [9.39, 4.903, 17.282], [5.676, 7.974, 17.18], [4.189, 8.541, 15.099], [2.87, -0.353, 14.203], [8.289, 3.538, 17.319], [4.459, 2.024, 15.99], [7.15, 3.263, 18.814], [2.713, 3.898, 17.363], [5.11, 2.836, 14.862], [5.867, 8.123, 15.027], [9.51, 1.647, 21.059], [1.266, -0.576, 17.209], [6.143, 4.454, 14.41], [10.658, 8.887, 17.309], [3.065, 2.807, 16.256], [5.752, 7.448, 13.258], [6.973, 8.561, 20.947], [9.146, 2.045, 17.296], [6.99, 5.206, 20.504], [6.646, 9.577, 14.784], [6.968, 7.09, 17.365], [4.107, 0.67, 15.433], [2.159, 3.095, 18.592], [5.25, 1.916, 17.261]]}, "run_times": ["melt and quench of 2 cells with the learned potential PET-MAD, 64 runs (174 atoms): 2,265 to 5,448 s each on 4 vCPUs (AMD EPYC, Intel Xeon).", "r²SCAN relaxation, 127 runs (174 atoms): 117 to 1,138 s each on 16 vCPUs (AMD EPYC, Intel Xeon).", "HSE06 single point, 4 runs (174 atoms): 547 to 857 s each on 16 vCPUs (AMD EPYC)."]}